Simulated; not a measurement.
{"formula": "PdInTaO6", "space_group": "P4_2nm", "property": "phonon spectrum", "method": {"name": "harmonic phonons by finite displacements in r²SCAN", "program": "The DFT code for the forces and phonopy 4.13 for the interpolation, with our own scripts for the force constants and sums", "known_error": "In our tests of r²SCAN on insulators without moments, the highest optical frequency at Γ, without any longitudinal shift, was typically 1.3% from the measured one (91 crystals) and the entropy at 298 K 1.2% (62), with nine in ten within about 6 and 4%, but one soft polar mode was 30% too low."}, "notes": ["The force constants are from frozen waves at 6 distinct wavevectors, on a superlattice that is at least 9 Å across.", "The LO–TO splitting is from Born charges and ε∞ found by perturbation theory with r²SCAN.", "On a superlattice under 10 Å across the displacements may be off by 5% or more, since it has few of the long waves on which they rest.", "The sums over the modes are given whether or not the crystal survives to each temperature, and leave out anharmonicity and thermal expansion.", "An instability between the calculated wavevectors could be missed, as could a weak one to a uniform strain.", "The Debye temperature is that of a Debye spectrum with the same mean frequency, and can lie far from the usual one, which rests on the sound waves.", "The dispersion's lines are in the reciprocal axes of the conventional cell, and run from Γ up to the wave that doubles the primitive cell. A point with * is interpolated, which is least sure for the lowest branches, and can make a real mode imaginary. At ζ = 0 the longitudinal modes have their shift for that direction. On a superlattice under 10 Å across, a low mode with * can be off by half or more, as one was in our test of HfVGe.", "The values leave out spin–orbit coupling.", "The remaining notes are on the crystal's structure and ground state.", "The gap of an oxide of Zn, Cd, In or tetravalent Sn in r²SCAN is often half the real one."], "values": {"has_imaginary_modes": false, "highest_frequency_cm-1": 806, "optical_frequencies_at_gamma_cm-1": [77, 77, 112, 124, 124, 141, 168, 168, 170, 205, 205, 209, 227, 239, 239, 247, 247, 256, 260, 265, 289, 305, 305, 325, 325, 367, 377, 406, 406, 454, 461, 472, 472, 502, 502, 516, 552, 558, 566, 566, 578, 578, 606, 606, 630, 649, 659, 687, 703, 795, 802], "frequencies_at_zone_boundary_cm-1": {"Z": [53, 53, 58, 58, 122, 122, 124, 124, 141, 141, 163, 163, 186, 186, 213, 213, 226, 226, 252, 252, 274, 274, 290, 290, 304, 304, 330, 330, 373, 373, 406, 406, 474, 474, 485, 485, 502, 502, 548, 548, 563, 563, 578, 578, 608, 608, 629, 629, 663, 663, 702, 702, 799, 799], "M": [68, 68, 79, 79, 107, 107, 139, 139, 157, 157, 185, 185, 214, 214, 221, 221, 230, 230, 252, 252, 254, 254, 267, 267, 298, 298, 321, 321, 356, 356, 431, 431, 456, 456, 478, 478, 509, 509, 520, 520, 548, 548, 573, 573, 579, 579, 612, 612, 679, 679, 712, 712, 796, 796], "A": [73, 73, 86, 86, 113, 113, 137, 155, 173, 183, 183, 186, 186, 186, 206, 222, 224, 224, 236, 236, 250, 256, 272, 287, 291, 303, 322, 322, 369, 369, 425, 425, 451, 470, 478, 478, 512, 512, 514, 523, 538, 557, 570, 570, 579, 579, 612, 612, 677, 680, 708, 719, 796, 796], "X": [96, 96, 115, 115, 131, 131, 134, 134, 145, 145, 163, 163, 194, 194, 207, 207, 233, 233, 260, 260, 265, 265, 285, 285, 300, 300, 318, 318, 377, 377, 408, 408, 435, 435, 481, 481, 511, 511, 529, 529, 557, 557, 585, 585, 634, 634, 651, 651, 660, 660, 707, 707, 796, 796], "R": [101, 101, 112, 112, 127, 127, 139, 139, 146, 146, 178, 178, 194, 194, 203, 203, 223, 223, 253, 253, 267, 267, 280, 280, 308, 308, 315, 315, 374, 374, 419, 419, 430, 430, 487, 487, 516, 516, 530, 530, 550, 550, 592, 592, 634, 634, 642, 642, 665, 665, 707, 707, 795, 795]}, "dispersion_cm-1": {"(ζ, 0, 0)": {"ζ = 0": [0, 0, 0, 77, 78, 112, 124, 124, 141, 168, 168, 170, 205, 209, 227, 227, 239, 244, 247, 256, 257, 260, 265, 289, 305, 310, 325, 341, 367, 377, 406, 406, 454, 461, 472, 476, 502, 502, 516, 552, 558, 566, 576, 578, 606, 606, 630, 649, 659, 687, 703, 728, 795, 802], "ζ = 1/4*": [57, 83, 91, 93, 97, 118, 130, 131, 142, 157, 158, 170, 189, 198, 224, 233, 237, 239, 245, 255, 261, 270, 273, 284, 303, 308, 318, 333, 372, 376, 410, 416, 429, 446, 483, 491, 500, 505, 520, 542, 552, 562, 579, 580, 617, 618, 649, 651, 658, 678, 696, 723, 796, 799], "ζ = 1/2": [96, 96, 115, 115, 131, 131, 134, 134, 145, 145, 163, 163, 194, 194, 207, 207, 233, 233, 260, 260, 265, 265, 285, 285, 300, 300, 318, 318, 377, 377, 408, 408, 435, 435, 481, 481, 511, 511, 529, 529, 557, 557, 585, 585, 634, 634, 651, 651, 660, 660, 707, 707, 796, 796]}, "(ζ, ζ, 0)": {"ζ = 0": [0, 0, 0, 77, 78, 112, 124, 124, 141, 168, 168, 170, 205, 209, 227, 227, 239, 244, 247, 256, 257, 260, 265, 289, 305, 310, 325, 341, 367, 377, 406, 406, 454, 461, 472, 476, 502, 502, 516, 552, 558, 566, 576, 578, 606, 606, 630, 649, 659, 687, 703, 728, 795, 802], "ζ = 1/4*": [58, 74, 75, 112, 116, 124, 128, 139, 154, 162, 167, 174, 186, 198, 218, 223, 236, 240, 245, 260, 265, 267, 275, 280, 284, 292, 321, 352, 362, 370, 420, 421, 433, 441, 477, 485, 504, 514, 518, 536, 549, 566, 573, 581, 610, 613, 620, 644, 669, 682, 688, 731, 795, 804], "ζ = 1/2": [68, 68, 79, 79, 107, 107, 139, 139, 157, 157, 185, 185, 214, 214, 221, 221, 230, 230, 252, 252, 254, 254, 267, 267, 298, 298, 321, 321, 356, 356, 431, 431, 456, 456, 478, 478, 509, 509, 520, 520, 548, 548, 573, 573, 579, 579, 612, 612, 679, 679, 712, 712, 796, 796]}, "(0, 0, ζ)": {"ζ = 0": [0, 0, 0, 77, 77, 112, 124, 124, 141, 168, 168, 170, 205, 205, 209, 228, 239, 239, 247, 247, 256, 260, 289, 291, 305, 305, 325, 325, 367, 377, 406, 406, 461, 472, 472, 502, 502, 503, 550, 552, 566, 566, 578, 578, 606, 606, 625, 630, 659, 668, 699, 703, 797, 802], "ζ = 1/4*": [29, 29, 64, 72, 72, 121, 122, 122, 150, 161, 166, 166, 184, 209, 209, 214, 232, 232, 251, 251, 262, 275, 285, 294, 304, 304, 328, 328, 369, 376, 406, 406, 469, 473, 473, 499, 502, 502, 548, 550, 565, 565, 578, 578, 607, 607, 626, 630, 660, 666, 700, 703, 798, 801], "ζ = 1/2": [53, 53, 58, 58, 122, 122, 124, 124, 141, 141, 163, 163, 186, 186, 213, 213, 226, 226, 252, 252, 274, 274, 290, 290, 304, 304, 330, 330, 373, 373, 406, 406, 474, 474, 485, 485, 502, 502, 548, 548, 563, 563, 578, 578, 608, 608, 629, 629, 663, 663, 702, 702, 799, 799]}}, "density_of_states": {"bin_width_cm-1": 50, "percent_of_modes": [0, 5, 10, 9, 10, 11, 5, 4, 7, 5, 9, 7, 6, 5, 3, 3, 1]}, "mean_frequency_cm-1": 375, "mean_frequency_by_element_cm-1": {"Pd": 270, "In": 177, "Ta": 165, "O": 460}, "debye_temperature_of_the_mean_frequency_K": 719, "widest_gap_cm-1": 54, "branch_groups": [{"branches": 30, "range_cm-1": [0, 377], "kinetic_energy_percent": {"O": 44, "In": 19, "Ta": 19, "Pd": 17}}, {"branches": 22, "range_cm-1": [406, 737], "kinetic_energy_percent": {"O": 94}}, {"branches": 2, "range_cm-1": [791, 806], "kinetic_energy_percent": {"O": 98}}], "zero_point_energy_meV_per_atom": 69.7, "vibrational_free_energy_meV_per_atom": {"50 K": 70, "100 K": 68, "200 K": 60, "298 K": 44, "600 K": -38, "1000 K": -203}, "vibrational_entropy_J_per_K_mol_atoms": {"50 K": 1.0, "100 K": 4.3, "200 K": 11.8, "298 K": 18.5, "600 K": 33.2, "1000 K": 45.3}, "isochoric_heat_capacity_J_per_K_mol_atoms": {"50 K": 2.5, "100 K": 7.4, "200 K": 14.6, "298 K": 18.6, "600 K": 23.0, "1000 K": 24.2}, "isochoric_specific_heat_at_298_K_J_per_g_K": 0.337, "mean_on_site_force_constant_N_per_m": {"Pd": 577, "In": 274, "Ta": 404, "O": 232}, "rms_displacement_along_one_axis_at_298_K_Å": {"Pd": 0.05, "In": 0.063, "Ta": 0.056, "O": 0.076}, "rms_displacement_along_one_axis_at_0_K_Å": {"Pd": 0.028, "In": 0.032, "Ta": 0.027, "O": 0.054}, "rms_displacement_by_axis_at_298_K_Å": {"Pd": {"c": 0.047, "perpendicular to c": 0.051}, "In": {"c": 0.055, "perpendicular to c": 0.067}, "Ta": {"c": 0.051, "perpendicular to c": 0.058}, "O": {"c": 0.067, "perpendicular to c": 0.081}}}, "structure": {"cell": {"a": 4.725, "c": 9.458}, "sites": [["Pd", "2a", 0, 0, 0], ["In", "2a", 0, 0, 0.3325], ["Ta", "2a", 0, 0, 0.6628], ["O", "4c", 0.182, 0.182, 0.8305], ["O", "4c", 0.2001, 0.2001, 0.1575], ["O", "4c", 0.2031, 0.2031, 0.5123]], "relaxed_in": "r²SCAN", "starting_structure": "a calculated one from the Alexandria database"}, "ground_state": {"method": "r²SCAN", "program": "dft", "energy_above_hull_meV_per_atom": 87, "magnetic_order": "none"}, "notes_on_the_results": {"notes": ["The optical frequencies at Γ are without the shift of the longitudinal modes, which takes none above the highest.", "The zone's boundary is listed only where a wave doubles the cell. The softest mode there has 40% of its kinetic energy on Ta, 31% on In, 15% on Pd and 14% on O, and moves the atoms mostly perpendicular to c. In moves furthest."]}, "run_times": {"this_property": ["r²SCAN single point (18 atoms, 128 k-points): 36 s on 4 vCPUs (Intel Xeon).", "r²SCAN single point, 73 runs: from 8 s (18 atoms, 128 k-points) to 70 s (36 atoms, 64 k-points) on 16 vCPUs, summing to 32 min.", "r²SCAN DFPT permittivity and Born charges with their ground state (18 atoms, 100 k-points, further k-points of its own for the field's response): 58 s on 16 vCPUs (Intel Xeon).", "phonopy, phonon spectrum and thermal properties from given force constants (18 atoms): 4 s on 4 vCPUs (Intel Xeon).", "phonopy, phonon density of states from given force constants (18 atoms): 2 s on 4 vCPUs (Intel Xeon).", "phonopy, phonon dispersion from given force constants (18 atoms): 1 s on 4 vCPUs (Intel Xeon).", "Together these used 8.8 vCPU-hours."]}}